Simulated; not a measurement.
{"formula": "CdSnAsP", "space_group": "I2_12_12_1", "property": "point defect", "of": {"defect": "C on As's site"}, "method": {"name": "r²SCAN+rVV10 supercell at one k-point, searched from several starting structures in PBEsol, corrected for its size, and set against HSE06's band edges", "program": "VASP 6.6.1, with our DFT code for the band edges and the permittivity, and pydefect 0.10.1 for the correction", "known_error": "Twenty-four acceptors' levels were 0.26 eV from measured ones on average, and mostly too deep; formation energies were 0.5 eV off for Schottky and Frenkel pairs, nearly all in halides, and a like calculation of neutral oxygen vacancies was 0.8 eV off."}, "notes": ["Charges from +1 to −1 were calculated, in a supercell of 48 atoms whose images lie 11.2 Å apart. There, at one mean-value k-point, away from Γ, VASP relaxed eight defect structures with PBEsol, and then, with r²SCAN+rVV10, the best at each charge that the defect held. A relaxation stops, often at its first step in the second functional, once it is predicted to gain under 4 meV more in the first or 8 meV in the second, and that gain is counted. One that runs out of steps may have up to 50 meV left. The size correction (after Kumagai and Oba) uses a static permittivity of 13.5 to 14.3 by axis, from our DFT code's perturbation theory with r²SCAN. That functional gives this crystal a direct gap of only 0.42 eV, so the permittivity is a rough one, from a coarse k-mesh that avoids the points of high symmetry.", "Only the nearest neighbours are listed, so longer bonds may be left out."], "caution": "Some of these results are doubtful; see the notes after them.", "values": {"host_band_gap_eV": 0.75, "stable_charges": [0, -1], "transition_levels": [{"charges": "0/-1", "above_valence_band_eV": 0.03, "below_conduction_band_eV": 0.72, "kind": "shallow acceptor"}], "formation_energy_with_fermi_level_at_valence_band_top_eV": {"+1": 3.6, "0": 3.13, "-1": 3.16}, "formation_energy_with_fermi_level_in_mid_gap_eV": 2.78, "growth_for_these_energies": {"favours_the_defect": "most", "chemical_potentials_from_elements_at_0_K_eV": {"C": 0.0, "As": -0.36}, "in_equilibrium_with": ["elemental C", "elemental Cd", "elemental Sn", "solid CdSnP₂ from the Materials Project"]}}, "structure": {"cell": {"a": 5.967, "b": 6.04, "c": 11.78}, "sites": [["Cd", "4c", 0, 0.25, 0.1157], ["Sn", "4c", 0, 0.25, 0.6237], ["As", "4a", 0.2479, 0, 0.25], ["P", "4b", 0.25, 0.5122, 0]], "relaxed_in": "r²SCAN+rVV10", "starting_structure": "a calculated one, made by putting other elements into a structure from the Materials Project or the Crystallography Open Database and relaxing it with the learned potential PET-OMat"}, "ground_state": {"method": "r²SCAN+rVV10", "program": "our DFT code", "energy_above_hull_meV_per_atom": 4, "magnetic_order": "none"}, "notes_on_the_results": {"notes": ["Aligned by the mean electrostatic potential, HSE06's valence-band top lies 0.19 eV below r²SCAN+rVV10's, and its conduction-band bottom 0.16 eV above r²SCAN+rVV10's, whose gap is 0.39 eV with the supercell's settings. These values leave out spin–orbit coupling, which narrows the ground state's gap by 0.04 eV. Unless it is said below, a deep level stays put while those edges move, so its depth changes by that edge's shift.", "The level (0/−1) is shallow: no deeper state of its hole was found by a search that began in PBEsol, and a hydrogen-like model with a calculated band mass of 0.38 free-electron masses binds it by roughly 0.027 eV. No positive state was found to be stable in the gap (though the crossing (+1/−1) lies only 0.22 eV inside the valence band).", "At a charge of −1, it has 2 Sn at 2.16 Å and 2 Cd at 2.26 Å, where As had 2 Sn at 2.60 Å and 2 Cd at 2.64 Å.", "At a charge of +1 it or the atoms near it can rearrange, but the best such structure that was found misses being stable by 0.47 eV where it comes nearest: it has 2 Sn at 2.13 Å and 2 Cd at 2.24 Å, where As had 2 Sn at 2.60 Å and 2 Cd at 2.64 Å, and lies 0.3 Å off the site, and 2 P atoms have moved 1.0 Å towards the defect's site.", "These energies put the crystal 4 meV per atom above its competing phases of other formulas, which is within the functional's error, so it is taken as level with them, which narrows the chemical potentials' range or fixes them.", "Another form of this crystal is 2 meV per atom lower, so this one may be unstable to a distortion that this supercell can't hold.", "The remaining notes are on the crystal's structure and ground state.", "In r²SCAN+rVV10, a gap as narrow as this crystal's is often half the real one, or less."]}, "run_times": {"this_property": ["Our DFT code, r²SCAN single point, 2 runs (8 atoms): 11 s (48 k-points) and 15 s (200 k-points) on 4 vCPUs (AMD EPYC).", "Our DFT code, r²SCAN single point with band energies (8 atoms, 135 k-points, bands at 115 k-points): 12 s on 16 vCPUs (AMD EPYC).", "Our DFT code, r²SCAN single point with band energies, 2 runs (8 atoms, bands at 4 k-points): 9 s (5×5×5 k-mesh) and 16 s (135 k-points) on 4 vCPUs (AMD EPYC).", "Our DFT code, HSE06 single point (8 atoms, 75 k-points): 52 s on 16 vCPUs (AMD EPYC).", "Our DFT code, r²SCAN DFPT permittivity and Born charges with their ground state (8 atoms, 48 k-points): 4.8 min on 4 vCPUs (AMD EPYC).", "Our DFT code, r²SCAN DFPT Γ-point phonons with their ground state (8 atoms, 48 k-points): 12 min on 16 vCPUs (AMD EPYC).", "pydefect, finite-size charge corrections, 7 runs: 2 s each on 4 vCPUs (AMD EPYC), summing to 14 s.", "Its runs, timed or not, include those on the perfect crystal, and any on an element, but not those behind its hull of competing phases."]}}